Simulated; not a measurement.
{"formula": "Sr4Ti5Si4O22", "space_group": "C2/m", "property": "relaxed structure and formation energy", "method": {"name": "r²SCAN", "program": "dft", "known_error": "On oxides and halides in our tests, it missed measured formation enthalpies by 0.07 eV per atom and volumes by 1% on average. Its competing phases and elements may have used any of our builds. Put on one zero, their energies agreed within 0.13 meV per atom in nine of ten, but about one magnetic run in fifty ended in another state."}, "notes": ["A learned potential took the relaxation's first steps, and DFT finished it. No distortion of lower symmetry was looked for, except any that an order of spins or orbitals brings, so the crystal may be unstable against one.", "The hull is built from a list of measured and predicted phases of these elements, in the same method. Most of those were relaxed by a learned potential and then loosely by DFT, which in a few left the potential's cell as it was.", "In our tests the cohesive energies of 22 transition metals missed by 0.4 eV per atom on average, and a compound carries its elements' errors in proportion.", "A label such as Sr1 counts that element's sites, in the structure's order.", "Our list of phases has no other structure of this formula, so none was compared.", "The gap in r²SCAN is typically 20 to 30% too narrow, by our tests."], "structure": {"cell": {"a": 13.962, "b": 5.631, "c": 11.887, "beta": 114.35}, "sites": [["Sr", "4i", 0.265, 0, 0.233], ["Sr", "4i", 0.4538, 0, 0.7604], ["Ti", "2a", 0, 0, 0], ["Ti", "4h", 0, 0.2574, 0.5], ["Ti", "4i", 0.2265, 0, 0.4995], ["Si", "4i", 0.0943, 0, 0.7701], ["Si", "4i", 0.3427, 0, 0.9534], ["O", "4i", 0.0302, 0, 0.8563], ["O", "4i", 0.0951, 0, 0.5004], ["O", "4i", 0.2215, 0, 0.8449], ["O", "4i", 0.3534, 0, 0.0905], ["O", "4i", 0.4075, 0, 0.5006], ["O", "8j", 0.0635, 0.2348, 0.6819], ["O", "8j", 0.1055, 0.2604, 0.0814], ["O", "8j", 0.2083, 0.2499, 0.3819]], "relaxed_in": "r²SCAN", "before_relaxation": {"source": "a measured one from the Crystallography Open Database", "space_group": "C2/m", "cell": {"a": 13.85, "b": 5.631, "c": 11.892, "beta": 114.14}, "sites": [["Sr", "4i", 0.2649, 0, 0.2329], ["Sr", "4i", 0.4539, 0, 0.7616], ["Ti", "2a", 0, 0, 0], ["Ti", "4h", 0, 0.2563, 0.5], ["Ti", "4i", 0.2287, 0, 0.4993], ["Si", "4i", 0.0935, 0, 0.7693], ["Si", "4i", 0.3419, 0, 0.9534], ["O", "4i", 0.0291, 0, 0.8558], ["O", "4i", 0.0954, 0, 0.5007], ["O", "4i", 0.2209, 0, 0.8437], ["O", "4i", 0.3522, 0, 0.0891], ["O", "4i", 0.4063, 0, 0.5002], ["O", "8j", 0.0629, 0.2348, 0.6824], ["O", "8j", 0.1054, 0.2601, 0.0811], ["O", "8j", 0.2079, 0.2491, 0.3815]]}}, "values": {"formation_energy_eV_per_atom": -3.315, "energy_above_hull_meV_per_atom": 0, "cohesive_energy_eV_per_atom": 6.51, "band_gap_eV": 2.42, "gap_is_direct": true, "least_direct_gap_eV": 2.42, "density_g_per_cm3": 4.11, "volume_Å3_per_atom": 12.16, "magnetic_order": "none", "dimensions_of_bonding": 3, "is_polar": false, "nearest_neighbours_Å": {"Si–O": 1.57, "Ti–O": 1.84, "Sr–O": 2.47}, "neighbours": {"Sr1": "10 O (7 at 2.47 to 2.65 and 3 at 2.98 to 2.99 Å)", "Sr2": "10 O at 2.54 to 3.06 Å", "Ti1": "6 O (2 at 1.92 and 4 at 2.02 Å) [TiO₆ octahedron, angles 87 to 93°]", "Ti2": "6 O (2 at 1.88, 2 at 1.96 and 2 at 1.97 Å) [TiO₆ octahedron, angles 85 to 94°]", "Ti3": "6 O (1 at 1.84, 4 at 1.93 and 1 at 2.52 Å)", "Si1 and Si2": "4 O at 1.57 to 1.66 Å [SiO₄ tetrahedron, angles 102 to 116°]", "O1": "1 Si at 1.61 Å, 1 Ti at 1.92 Å (Si–O–Ti 161°) and 2 Sr at 3.06 Å", "O2": "3 Ti (1 at 1.84 and 2 at 1.96 Å)", "O3": "2 Si at 1.63 and 1.65 Å (164° apart) and 2 Sr at 2.99 Å", "O4": "1 Si at 1.57 Å and 2 Sr at 2.47 and 2.54 Å", "O5": "3 Ti (2 at 1.88 and 1 at 2.52 Å, the nearest two 93° apart) and 2 Sr at 2.88 and 2.98 Å", "O6 and O7": "1 Si at 1.63 to 1.66 Å, 1 Ti at 1.97 to 2.02 Å (Si–O–Ti 130 to 141°) and 2 Sr at 2.57 to 2.71 Å", "O8": "2 Ti at 1.93 Å (97° apart) and 2 Sr at 2.61 and 2.63 Å"}, "shortest_distances_of_other_pairs_Å": {"Ti–Ti": 2.73, "Si–Si": 3.25, "Sr–Si": 3.26, "Ti–Si": 3.26, "Sr–Ti": 3.4, "Sr–Sr": 3.9}, "lowest_mixture_of_other_formulas": [{"formula": "SrTiSiO5", "space_group": "C2/c", "share_of_atoms": 0.914, "formation_energy_eV_per_atom": -3.305, "structure_is_from": "Alexandria"}, {"formula": "TiO2", "space_group": "I4_1/amd", "share_of_atoms": 0.086, "formation_energy_eV_per_atom": -3.326, "structure_is_from": "the Materials Project"}], "energy_above_that_mixture_meV_per_atom": -8}, "measured": ["Measured at an unlisted temperature: a = 13.850 Å, b = 5.631 Å, c = 11.892 Å and β = 114.14° (Miyajima et al., European Journal of Mineralogy, 2002; COD 9005564). The relaxed volume is 0.6% larger. In the measured cell, the relaxed fractional coordinates put every atom within 0.04 Å of its measured place.", "Measured: volume 12.09 Å³/atom (diffraction)."], "notes_on_the_results": {"notes": ["Through its 10 O, Sr1 shares faces with 1 Sr and 1 Ti, edges with 2 Sr, 3 Ti and 4 Si, and corners with 3 Sr, 2 Ti and 1 Si. Through its 10 O, Sr2 shares faces with 1 Sr and 1 Ti, edges with 2 Sr, 4 Ti and 3 Si, and corners with 3 Sr, 2 Ti and 1 Si. Through its 6 O, Ti1 shares edges with 6 Sr, and corners with 6 Si. Through its 6 O, Ti2 shares edges with 4 Sr and 2 Ti, and corners with 4 Ti (Ti–O–Ti 132 to 133°) and 2 Si. Through its 6 O, Ti3 shares faces with 2 Sr, edges with 2 Ti, and corners with 4 Sr and 4 Ti (Ti–O–Ti 132 to 133°). Through its 4 O, Si1 shares edges with 4 Sr, and corners with 3 Ti and 1 Si (Si–O–Si 164°). Through its 4 O, Si2 shares edges with 3 Sr, and corners with 2 Sr, 2 Ti and 1 Si (Si–O–Si 164°).", "The formation energy is relative to fcc Sr (ferromagnetic in r²SCAN, unlike the real metal; the moments lower that metal by about 8 meV per Sr atom), ω-Ti (lower in r²SCAN than its usual form), diamond Si and O₂ molecules.", "The TiO₂ in the mixture lies 14 meV per atom below its usual form, which is in space group P4_2/mnm (COD 9001681).", "The relaxed crystal is itself among the listed phases, one from the Materials Project, and the Materials Project or the COD lists a sample in its space group.", "No moments survive from a start with parallel spins.", "The band gap is direct, at the zone-boundary point k = (0, 0, 0.5). Here k is in the reciprocal axes of the conventional cell."]}, "run_times": {"relaxation_and_ground_state": ["The learned potential PET-MAD, first guess at the structure, which DFT may not use (35 atoms): 26 s on 4 vCPUs (AMD EPYC).", "r²SCAN single point, 2 runs (35 atoms): 10 s (98 k-points) and 18 s (24 k-points, spin-polarised) on 16 vCPUs (AMD EPYC).", "r²SCAN relaxation (35 atoms, 24 k-points, 5 steps): 11 s on 16 vCPUs (AMD EPYC).", "r²SCAN single point with band energies, 2 runs (35 atoms, 24 k-points): 11 s (bands at 17 k-points) and 16 s (bands at 63 k-points) on 16 vCPUs (AMD EPYC).", "Together these used 19 vCPU-minutes."]}}